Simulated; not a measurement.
{"formula": "FeTe2", "space_group": "Pnnm", "property": "dielectric response", "method": {"name": "r²SCAN perturbation theory, at 0 K", "program": "dft", "known_error": "In our tests against measurements, in r²SCAN, electronic permittivities over 5, in transition metals' compounds, were typically 16% too high (12 crystals), and static ones from 20 to 40 were 16% off (20, mostly measured at room temperature)."}, "notes": ["In our tests on crystals that have gaps under 1.5 eV and no Pb or Bi, the electronic permittivity was up to 40% off.", "The indices and the reflectance, at normal incidence, hold well below the gap and above the vibrations, and the polarisability is by Clausius and Mossotti's relation. A single permittivity is a mean over directions, and the single index and the reflectance follow from the mean electronic permittivity. The principal indices are listed lowest first, and the birefringence is their spread.", "Tensors have x along a and y in the plane of a and b, and a Born tensor is that of the atom at its site's listed position, with a row for each direction of the field.", "The listed frequencies are harmonic, at Γ and transverse, with each degenerate set given once. Stability away from Γ wasn't calculated.", "The values leave out spin–orbit coupling."], "caution": "Some of these results are doubtful; see the notes after them.", "structure": {"cell": {"a": 5.246, "b": 6.246, "c": 3.88}, "sites": [["Fe", "2a", 0, 0, 0], ["Te", "4g", 0.2241, 0.363, 0]], "relaxed_in": "r²SCAN", "starting_structure": "a calculated one from the Materials Project"}, "values": {"static_permittivity": 26.9, "electronic_permittivity": 20.0, "ionic_permittivity": 6.91, "refractive_index": 4.47, "principal_refractive_indices": [4.148, 4.507, 4.745], "birefringence": 0.597, "reflectance_below_the_gap": 0.403, "electronic_polarisability_Å3_per_formula_unit": 13.1, "static_permittivity_tensor": [[31.5, 0, 0], [0, 28.6, 0], [0, 0, 20.7]], "electronic_permittivity_tensor": [[22.5, 0, 0], [0, 20.3, 0], [0, 0, 17.2]], "born_charges_e": [{"site": "Fe", "mean": -4.87, "tensor": [[-5.37, 0.1, 0], [-1.01, -5.39, 0], [0, 0, -3.86]]}, {"site": "Te", "mean": 2.44, "tensor": [[2.69, -0.19, 0], [-0.39, 2.7, 0], [0, 0, 1.93]]}], "infrared_active_frequencies_cm-1": [127, 159, 232, 233, 262, 268, 270], "permittivity_that_each_adds": [0.31, 0.34, 0.67, 1.99, 0.68, 1.78, 1.15], "other_optical_frequencies_cm-1": [116, 134, 135, 147, 163, 184, 197, 239], "highest_polar_longitudinal_frequency_cm-1": 307}, "ground_state": {"method": "r²SCAN", "program": "dft", "energy_above_hull_meV_per_atom": 25, "magnetic_order": "none"}, "notes_on_the_results": {"notes": ["The k-mesh may be coarse for the vibrations. It wasn't refined further, since a small error in their forces would change the static permittivity by under 4%.", "The least direct gap is only 0.90 eV in r²SCAN, whose gaps are usually too narrow, so the electronic permittivity and the figures that follow from it may be too large. In our tests r²SCAN's ε∞ was 7% above measurement in GaAs, but 29% in Cu₂O, whose band edge has d states.", "Of the 6.91 that the ions add to the mean permittivity, 1.99 comes from the vibration at 233 cm⁻¹ (kinetic energy 84% Fe and 16% Te), 1.78 from that at 268 cm⁻¹ (80% Fe and 20% Te) and 1.15 from that at 270 cm⁻¹ (82% Fe and 18% Te). The lowest vibration that adds 0.1 or more is at 127 cm⁻¹ (95% Te), and adds 0.31. The polar vibrations' mean frequency, weighted by what each adds and taken over inverse squares, is 229 cm⁻¹.", "The lowest optical vibration's kinetic energy is 81% Te and 19% Fe, and the highest one's 82% Fe and 18% Te.", "The structure's symmetry forbids piezoelectricity.", "The remaining notes are on the crystal's structure and ground state.", "In r²SCAN, a gap as narrow as this crystal's is often half the real one, or less."]}, "run_times": {"this_property": ["r²SCAN DFPT Γ-point phonons, permittivity and Born charges with their ground state (6 atoms, 200 k-points, further k-points of its own for the field's response): 41 s on 16 vCPUs (AMD EPYC)."]}}